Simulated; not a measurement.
{"formula": "KHTeOF4", "space_group": "P2_1", "property": "large polarons", "method": {"name": "r²SCAN, by Fröhlich's model and Feynman's solution of it, from the band masses, the Born charges and the vibrations at Γ", "program": "dft", "known_error": "In our tests on six simple semiconductors and halides, the electrons' coupling lay within 20% of the value that follows from measurements in five (listed by Devreese, arXiv:cond-mat/0004497) and was half of it in CuCl (whose measured phonon we took from memory), and holes, edges of d or f bands and compounds of Pb, Bi or Po weren't tested."}, "notes": ["Spin–orbit coupling is left out. Where an edge is made of the levels of Te, other than s levels, it can change that carrier's mass severalfold, and the other values change with the mass.", "Masses are in electron masses, at the polar phonons' energy from each band edge, and α is the Fröhlich coupling. The model leaves out short-range forces, which can trap a carrier whatever its α.", "Here k is in the reciprocal vectors of the cell that is given.", "The remaining notes are on the crystal's structure and ground state.", "The gap of a halide in r²SCAN is typically 25 to 35% too narrow, by our tests."], "caution": "Some of these results are doubtful; see the notes after them.", "structure": {"cell": {"a": 4.965, "b": 6.824, "c": 7.575, "beta": 105.94}, "sites": [["K", "2a", 0.1686, 0, 0.2911], ["H", "2a", 0.25, 0.4582, 0.3713], ["Te", "2a", 0.4436, 0.9358, 0.8294], ["O", "2a", 0.4304, 0.393, 0.3844], ["F", "2a", 0.0866, 0.0158, 0.6321], ["F", "2a", 0.1722, 0.3418, 0.0387], ["F", "2a", 0.3389, 0.6509, 0.7809], ["F", "2a", 0.4009, 0.7038, 0.179]], "relaxed_in": "r²SCAN", "starting_structure": "a calculated one from the Materials Project"}, "values": {"electron_frohlich_coupling": 6.74, "electron_polaron_binding_meV": null, "electron_polaron_mass_m_e": null, "hole_frohlich_coupling": 19.9, "hole_polaron_binding_meV": null, "hole_polaron_mass_m_e": null, "mean_longitudinal_polar_phonon_meV": 40}, "ground_state": {"method": "r²SCAN", "program": "dft", "energy_above_hull_meV_per_atom": 0, "magnetic_order": "none"}, "notes_on_the_results": {"notes": ["ε∞ is 2.24 and ε₀ is 6.06, and 1/ε∞ − 1/ε₀, as a mean over directions, is 0.279. The longitudinal polar modes that screen most lie between 14 and 84 meV. One mean stands for them only roughly.", "Electrons, at the zone-boundary point k = (0, 0, 0.5): the conductivity mass is 1.3, and α uses ⟨√m⟩² = 1.5. Summed over the polar modes, α is 6.74, and with a mean phonon of 40 meV the length √(ħ/2mω) is 8.0 Å. The polaron is bound by 309 meV, and its mass is 55. With the band's anisotropy, the coupling is taken to add to the polaron's mass as α = 8.44 would in a round band. By direction and band, the masses run from about 0.81 to 6.1 or more, so one mass stands for them only roughly. The polaron's binding and mass count as no value, since so strongly coupled a carrier may well trap itself and hop, which a large polaron's model doesn't describe.", "Holes, at a point near k = (0.49, 0.41, −0.03): the conductivity mass is 8.7, and α uses ⟨√m⟩² = 13, over 2 bands. Summed over the polar modes, α is 19.87, and with a mean phonon of 39 meV the length √(ħ/2mω) is 2.7 Å. The polaron is bound by 1770 meV, and its mass is 240000. With the band's anisotropy, the coupling is taken to add to the polaron's mass as α = 34.67 would in a round band. The bands' mixing, which is left out, would make the polaron heavier. By direction and band, the masses run from about 2.3 to 110 or more, so one mass stands for them only roughly. The polaron's binding and mass count as no value, since so strongly coupled a carrier may well trap itself and hop, which a large polaron's model doesn't describe.", "The remaining notes are on the crystal's structure and ground state.", "The crystal's relaxation moved far from the starting structure."]}, "run_times": {"this_property": ["r²SCAN DFPT Γ-point phonons, permittivity and Born charges with their ground state (16 atoms, 40 k-points, further k-points of its own for the field's response): 39 s on 16 vCPUs (AMD EPYC).", "r²SCAN single point with band energies, 2 runs (16 atoms, 40 k-points): 17 s (bands at 105 k-points) and 34 s (bands at 393 k-points) on 16 vCPUs (AMD EPYC).", "r²SCAN single point with band energies (16 atoms, 40 k-points, bands at 1 k-point): 14 s on 4 vCPUs (AMD EPYC).", "Together these used 25 vCPU-minutes."]}}